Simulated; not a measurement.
{"material": "amorphous HfSiO₄", "defect": "As in place of Si", "method": "These results are calculated by density functional theory, in the hybrid HSE06 unless a key names another functional. The film is modelled by 6 periodic cells, with no surface, which were chosen from 8 for a low energy, a wide gap and few dangling bonds. First the learned potential PET-MAD-S 1.6 quenched them from the melt at about 70 K/ps, with springs to keep hot anions from pairing. r²SCAN then aged each by keeping whichever of over 100 local disturbances lowered it, and r²SCAN+rVV10 relaxed it to zero stress. Plain r²SCAN then relaxed its atoms once more. Each site is a random Si atom of a cell. The film only relaxes about the defect, and isn't melted or annealed with it, so an impurity that was there during growth may be bonded otherwise. Our plane-wave PAW DFT code relaxed each charge at fixed volume and spin, first in r²SCAN (500 eV) from distorted starts and from the neighbouring charges' structures, and then in HSE06 (450 eV) from the best of those, at Γ. Spin–orbit coupling and zero-point motion are left out. Charged cells have Kumagai and Oba's correction, and vertical levels that of Gake et al., both in our own code, with the film's dielectric constants from perturbation theory in r²SCAN, at Γ in one to three of its cells.", "known_error": "In our tests, mostly on vacancies, H and main-group guests in oxides and nitrides, a site's thermodynamic level in HSE06 moved by 0.05 eV in VASP at the same structures (root mean square), by 0.2 in a cell four times as large, and by 0.2 with 60% more starts, which moved a mean of six sites by 0.1. Most hardly moved, and a few by 1 eV or more. Those starts moved HSE06's vertical levels by 0.4 eV, and formation energies in both HSE06 and r²SCAN by 0.2, apart from two sites in Si₃N₄. Where we compared them, HSE06's gaps of such cells lay from about 1.5 eV under measured ones (SiO₂ and AlN) to about 1 over (Nb₂O₅), so whether a level near an edge is in a real film's gap isn't settled.", "check_against_measurements": "In HSE06, eleven vertical levels in amorphous oxides were 0.9 eV from measured absorption, photoemission and detrapping energies (root mean square), which misses our bar of 0.6, though an absorption also has the attraction that these leave out. The error in a change was 1.2 eV, against 2.1 for predicting none. HSE06's thermodynamic levels in two silicate glasses failed against redox potentials in melts: under 80% of pairs were in order, and changes were worse than predicting none. A melt compensates each charge and these cells don't, and the errors follow the defect's charge, by about 1 eV for each unit.", "definitions": "A level is the Fermi level at which two relaxed charges are equal in energy, whatever barrier lies between them. A vertical level keeps the atoms of its first charge, and has no attraction between electron and hole. Each method's edges are its own highest filled and lowest empty levels of the same cell with nothing added. They can be tail states, and they and the film's own traps can lie on the miscoordinated atoms that a fast quench leaves. U is the level at which a charge gains an electron less that at which it loses one. It is given only at sites where every carrier is on or beside the defect, and the spin on the As changes in both steps with no bond between anions made or broken, so its mean needn't be the difference of the mean levels. A carrier counts as spread if under about half of it lies in a sphere of 15 atoms' volume. So small a cell can't hold a shallow, hydrogen-like state. A state with no unpaired electron is spin-restricted. Each method has its own state of each charge, which is the lowest that it found, except that one with a spread carrier has to be 0.7 eV lower to count, and one with a carrier trapped elsewhere 0.5 eV. Charges that weren't tried can be lower, as the film itself can trap further carriers. A bond is any contact within 0.45 Å of the covalent radii's sum that no third atom bridges at over 80°. Formation energies have the Fermi level at the method's own valence edge, and exchange atoms with black As and Si. They leave out what the glass itself gained, where undoing the defect shows a gain. If the As held all the change, its formal valence would be the charge plus 4.", "charges_tried": ["+1", "0", "−1"], "sites": 6, "levels": [{"charges": "+1/0", "above_valence_edge_in_hse06_ev": {"mean": 3.68, "standard_deviation": 0.47, "sites": 6}, "below_conduction_edge_in_hse06_ev": {"mean": 2.26, "standard_deviation": 0.48, "sites": 6}, "above_valence_edge_by_site_in_hse06_ev": [4.25, 4.13, 3.13, 3.83, 3.57, 3.19], "above_valence_edge_in_r2scan_ev": {"mean": 2.7, "standard_deviation": 0.46, "sites": 6}}, {"charges": "0/−1", "above_valence_edge_in_hse06_ev": {"mean": 1.93, "standard_deviation": 0.49, "sites": 6}, "below_conduction_edge_in_hse06_ev": {"mean": 4.01, "standard_deviation": 0.48, "sites": 6}, "above_valence_edge_by_site_in_hse06_ev": [1.65, 2.54, 1.55, 2.52, 1.43, 1.87], "above_valence_edge_in_r2scan_ev": {"mean": 1.15, "standard_deviation": 0.47, "sites": 6}}, {"charges": "+1/−1", "above_valence_edge_in_hse06_ev": {"mean": 2.81, "standard_deviation": 0.41, "sites": 6}, "below_conduction_edge_in_hse06_ev": {"mean": 3.13, "standard_deviation": 0.41, "sites": 6}, "above_valence_edge_by_site_in_hse06_ev": [2.95, 3.34, 2.34, 3.18, 2.5, 2.53], "above_valence_edge_in_r2scan_ev": {"mean": 1.93, "standard_deviation": 0.4, "sites": 6}}], "vertical_levels": [{"from_charge": "0", "to_charge": "+1", "above_valence_edge_in_hse06_ev": {"mean": 0.4, "standard_deviation": 0.68, "sites": 6}, "below_conduction_edge_in_hse06_ev": {"mean": 5.54, "standard_deviation": 0.66, "sites": 6}, "above_valence_edge_by_site_in_hse06_ev": [-0.2, 1.27, 0.36, 0.85, -0.58, 0.67], "notes_on_hse06": ["At 2 of the 6 sites it lies within the valence band."]}, {"from_charge": "0", "to_charge": "−1", "above_valence_edge_in_hse06_ev": {"mean": 4.06, "standard_deviation": 0.83, "sites": 6}, "below_conduction_edge_in_hse06_ev": {"mean": 1.88, "standard_deviation": 0.82, "sites": 6}, "above_valence_edge_by_site_in_hse06_ev": [3.14, 5.0, 3.91, 4.51, 3.05, 4.74]}, {"from_charge": "−1", "to_charge": "0", "above_valence_edge_in_hse06_ev": {"mean": 0.43, "standard_deviation": 0.32, "sites": 6}, "below_conduction_edge_in_hse06_ev": {"mean": 5.51, "standard_deviation": 0.32, "sites": 6}, "above_valence_edge_by_site_in_hse06_ev": [0.41, 0.81, 0.06, 0.81, 0.2, 0.27]}], "u_by_charge_in_hse06_ev": {"0": {"mean": -1.75, "standard_deviation": 0.51, "sites": 6}}, "states_in_hse06": [{"charge": "+1", "sites_where_it_is_the_lowest_of_the_charges_tried_somewhere_in_the_gap": 6, "sites_by_unpaired_electrons": {"0": 6}, "bonds_of_the_added_As": {"O": {"mean_number": 4.0, "mean_length_angstrom": 1.67}}, "formation_energy_in_r2scan_ev": {"mean": 3.56, "standard_deviation": 0.2, "sites": 6}}, {"charge": "0", "sites_by_where_its_carriers_lie": {"on or beside the defect": 6}, "sites_where_it_is_the_lowest_of_the_charges_tried_somewhere_in_the_gap": 0, "sites_by_unpaired_electrons": {"1": 6}, "sites_by_element_with_most_spin": {"As": 6}, "spin_on_the_added_As_where_the_state_has_unpaired_electrons": {"mean": 0.4, "standard_deviation": 0.02, "sites": 6}, "bonds_of_the_added_As": {"O": {"mean_number": 3.7, "mean_length_angstrom": 1.78}}, "formation_energy_in_r2scan_ev": {"mean": 6.26, "standard_deviation": 0.32, "sites": 6}}, {"charge": "−1", "sites_by_where_its_carriers_lie": {"on or beside the defect": 6}, "sites_where_it_is_the_lowest_of_the_charges_tried_somewhere_in_the_gap": 6, "sites_by_unpaired_electrons": {"0": 6}, "bonds_of_the_added_As": {"O": {"mean_number": 3.2, "mean_length_angstrom": 1.82}}, "formation_energy_in_r2scan_ev": {"mean": 7.41, "standard_deviation": 0.7, "sites": 6}}], "film": {"cells": 6, "atoms_in_a_cell": {"Hf": 18, "O": 72, "Si": 18}, "atoms_of_all_its_cells_by_number_of_bonds_in_r2scan": {"Hf": {"5": 20, "6": 59, "7": 25, "8": 4}, "O": {"2": 219, "3": 196, "4": 17}, "Si": {"4": 107, "5": 1}}, "density_in_r2scan_rvv10_g_per_cm3": 5.42, "static_dielectric_constant_in_r2scan": 9.19, "electronic_dielectric_constant_in_r2scan": 3.09, "gap_in_hse06_ev": 5.94, "gap_in_r2scan_ev": 4.77, "cells_found_to_trap_one_hole_stably_with_nothing_added_in_hse06": "6 of 6", "level_of_that_hole_above_valence_edge_in_hse06_ev": {"mean": 0.82, "standard_deviation": 0.19, "sites": 6}, "cells_found_to_trap_one_electron_stably_with_nothing_added_in_hse06": "6 of 6", "level_of_that_electron_above_valence_edge_in_hse06_ev": {"mean": 5.36, "standard_deviation": 0.13, "sites": 6}}, "run_times": ["a batch of r²SCAN relaxations in our DFT code, 91 runs (108 atoms): 13 to 2,103 s each on 16 vCPUs (AMD EPYC).", "a batch of HSE06 relaxations in our DFT code, 32 runs (108 atoms): 52 to 528 s each on 16 vCPUs (AMD EPYC, Intel Xeon).", "a batch of HSE06 single points in our DFT code, 6 runs (108 atoms): 193 to 358 s each on 16 vCPUs (AMD EPYC)."]}